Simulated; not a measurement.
{"formula": "Y3Mg3Ag2Ga", "space_group": "P-62m", "property": "relaxed structure and formation energy", "method": {"name": "r²SCAN", "program": "dft", "known_error": "On alloys and other crystals with few anions or none in our tests, it missed measured formation enthalpies by 0.05 eV per atom and volumes by 1.5% on average. Its competing phases and elements may have used any of our builds. Put on one zero, their energies agreed within 0.13 meV per atom in nine of ten, but about one magnetic run in fifty ended in another state."}, "notes": ["A learned potential took the relaxation's first steps, and DFT finished it. No distortion of lower symmetry was looked for, except any that an order of spins or orbitals brings, so the crystal may be unstable against one.", "The hull is built from a list of measured and predicted phases of these elements, in the same method. Most of those were relaxed by a learned potential and then loosely by DFT, which in a few left the potential's cell as it was.", "In our tests the cohesive energies of 22 transition metals missed by 0.4 eV per atom on average, and a compound carries its elements' errors in proportion.", "The states at the Fermi level are averaged over about 0.1 eV.", "The formation energy is relative to hcp Y (ferromagnetic in r²SCAN, unlike the real metal; the moments lower that metal by about 40 meV per Y atom), hcp Mg, fcc Ag and α-Ga.", "Our list of phases has no other structure of this formula, so none was compared."], "values": {"formation_energy_eV_per_atom": -0.347, "energy_above_hull_meV_per_atom": 53, "cohesive_energy_eV_per_atom": 3.24, "band_gap_eV": 0.0, "states_at_fermi_level_per_eV_per_atom": 0.65, "unenhanced_sommerfeld_coefficient_mJ_per_K2_per_mol_of_atoms": 1.54, "density_g_per_cm3": 4.95, "volume_Å3_per_atom": 23.32, "magnetic_order": "none", "dimensions_of_bonding": 3, "is_polar": false, "nearest_neighbours_Å": {"Mg–Ga": 2.78, "Mg–Ag": 2.95, "Y–Ag": 3.11}, "neighbours": {"Y": "4 Ag at 3.11 Å, 1 Ga at 3.13 Å and 6 Mg (2 at 3.37 and 4 at 3.43 Å)", "Mg": "2 Ga at 2.78 Å, 2 Ag at 2.95 Å, 2 Mg at 3.21 Å and 6 Y (2 at 3.37 and 4 at 3.43 Å)", "Ag": "3 Mg at 2.95 Å and 6 Y at 3.11 Å", "Ga": "6 Mg at 2.78 Å and 3 Y at 3.13 Å"}, "shortest_distances_of_other_pairs_Å": {"Y–Y": 4.0}, "lowest_mixture_of_other_formulas": [{"formula": "YMgAg", "space_group": "P-62m", "share_of_atoms": 0.5, "formation_energy_eV_per_atom": -0.284, "structure_is_from": "the Materials Project"}, {"formula": "Y3Mg3AgGa2", "space_group": "P-62m", "share_of_atoms": 0.5, "formation_energy_eV_per_atom": -0.517, "structure_is_from": "OQMD"}], "energy_above_that_mixture_meV_per_atom": 53}, "structure": {"cell": {"a": 7.636, "c": 4.156}, "sites": [["Y", "3f", 0.4098, 0, 0], ["Mg", "3g", 0.7575, 0, 0.5], ["Ag", "2d", "1/3", "2/3", 0.5], ["Ga", "1a", 0, 0, 0]], "relaxed_in": "r²SCAN", "before_relaxation": {"source": "a calculated one from the Open Quantum Materials Database", "space_group": "P-62m", "cell": {"a": 7.647, "c": 4.19}, "sites": [["Y", "3f", 0.4086, 0, 0], ["Mg", "3g", 0.756, 0, 0.5], ["Ag", "2d", "1/3", "2/3", 0.5], ["Ga", "1a", 0, 0, 0]]}}, "notes_on_the_results": {"notes": ["No lower state came from starting with parallel or opposed spins."]}, "run_times": {"relaxation_and_ground_state": ["The learned potential PET-MAD, first guess at the structure, which DFT may not use (9 atoms): 14 s on 4 vCPUs (AMD EPYC).", "r²SCAN single point, 10 runs (9 atoms): from 9 s (225 k-points, light settings) to 30 s (225 k-points, spin-polarised, light settings) on 4 vCPUs, summing to 2.7 min.", "r²SCAN single point, 4 runs (18 atoms, spin-polarised, light settings): from 15 s (5×5×5 k-mesh) to 34 s (180 k-points) on 16 vCPUs (AMD EPYC), summing to 93 s.", "r²SCAN relaxation (9 atoms, 225 k-points, 7 steps): 25 s on 4 vCPUs (AMD EPYC).", "r²SCAN relaxation (9 atoms, 588 k-points, 6 steps): 16 s on 16 vCPUs (AMD EPYC).", "r²SCAN single point with band energies (9 atoms, 250 k-points, bands at 120 k-points): 11 s on 16 vCPUs (AMD EPYC).", "Together these used 46 vCPU-minutes."]}}